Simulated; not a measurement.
{"reaction": "VF4 + NH3 → VF3(NH2) + HF", "what": "Exchange of F in vanadium tetrafluoride with NH3, in the gas", "ligands": {"NH2": "amido"}, "about": "Each species is calculated as one uncharged molecule in vacuum, in its lowest form found, whatever its form in a real solid, liquid or vapour. Molecules are chosen to fill series, and some have never been made.", "series": ["Exchange of F in MF4 with NH3, in the gas", "Exchange of X in VX4 with NH3, in the gas"], "method": {"program": "The DFT code, in Gaussian basis sets, with all electrons and scalar relativity (X2C).", "structures": "Shapes, conformers and spins were searched with the learned potential OrbMol-v2. The lowest few of each spin were then relaxed in PBE0-D3(BJ), which also gave the harmonic vibrations. That used x2c-TZVPPall on C and H, and the energies' basis on other atoms.", "energies": "Single points on those structures, each with a search for lower electronic states, in x2c-TZVPPall (quadruple zeta from K on) with added diffuse functions, and with no counterpoise correction. Open shells are unrestricted, and so is a singlet where that lowers it. Each species has the spin that is lowest in ωB97M-V, which is the main method. ωB97M(2) is a double hybrid. Its second-order term can fail badly for a partly filled d shell, above all in the first row.", "CCSD(T)": "On restricted Hartree–Fock orbitals, in x2c-TZVPPall, plus MP2's change on going to x2c-QZVPPall with added diffuse functions. Hf to Hg instead have cc-pwCVTZ-PP and cc-pwCVQZ-PP, with core potentials. The valence is correlated, with any shells just under it, and the rest is frozen. It isn't extrapolated to a complete basis.", "thermal_terms": "An ideal gas at 1 bar, of rigid rotors with PBE0-D3(BJ)'s unscaled harmonic vibrations. The entropy of modes under about 100 cm⁻¹ is damped by Grimme's formula. Only one conformer counts, so entropies and free energies of floppy molecules are rough. All the methods share these terms, and the spin–orbit shift.", "charges_and_bond_orders": "Intrinsic charges and spin populations come from the DFT code's own form of intrinsic atomic orbitals, and bond orders are Wiberg–Mayer indices in similar orbitals.", "spin_orbit_coupling": "Only degenerate radicals' first-order lowering is counted, from their PBE0 orbitals, or for a free atom from the DFT code's built-in PBE atom."}, "check_against_measurements": "This reaction counts as unchecked, as the check had too few cases like it. On 30 measured exchange enthalpies (nearly all the mean, per ligand, of replacing all of a centre's halides, methyls or hydrides with HF or water), ωB97M-V is off by a mean of 5 kJ/mol (11%), and passes the marks that were set beforehand.", "check_of_the_search": "Of 139 random reactions that were searched again, with 2.5 times the effort and other random starts, 0 of 263 species and 2 of 32 saddles came out over 4 kJ/mol lower. The largest fall in a barrier was 41 kJ/mol (13%). The reaction enthalpies moved by a mean of 0.1 kJ/mol (0.04%). That leaves out 1 whose repeat hadn't ended.", "products_less_reactants": {"enthalpy_at_298_K_kJ_per_mol": {"ωB97M-V": 45.4, "PBE0-D3(BJ)": 40.7, "r²SCAN-D4": 49.2, "ωB97M(2)": 43.9, "CCSD(T)": 30.2}, "agreement": "The 5 values agree on its sign. They span 19 kJ/mol, or 42% of ωB97M-V's.", "its_parts_kJ_per_mol": {"ωB97M-V electronic energy": 50.2, "spin–orbit shift": 0.0, "PBE0-D3(BJ) zero-point energy": -5.6, "heating to 298 K": 0.8}, "PBE0-D3(BJ)_entropy_at_298_K_J_per_mol_K": 3, "ωB97M-V_Gibbs_energy_at_1_bar_kJ_per_mol": {"298 K": 44, "500 K": 43, "700 K": 40}, "D3(BJ)_dispersion's_part_of_PBE0's_value_kJ_per_mol": -2.6}, "barrier": {"path": "One step, in the reactant's spin, in which one molecule of the co-reactant binds to the centre, and passes a hydrogen to the leaving ligand's donor atom. No other mechanism was searched, and one may be faster. Any complex of the two reactants isn't calculated here. Where a Lewis acid meets a base such as NH3 or H2O, the barrier from their complex can be higher by 100 kJ/mol or more.", "no_result": "The learned potential OrbMol-v2 found a saddle point, but neither PBE0-D3(BJ) nor ωB97M-V gave one from it that joins these reactants and products. That doesn't show that there is none."}, "species": [{"species": "VF4", "name": "vanadium tetrafluoride", "formula": "F4V", "spin": "doublet", "⟨S²⟩_in_ωB97M-V": 0.753, "starts_relaxed": {"by the learned potential": 16, "by DFT, until clearly higher": 5}, "in_PBE0-D3(BJ)": {"bonds_to_the_centre": [{"ligand": "F", "count": 4, "distances_Å": {"V–F": 1.717}, "bond_order": 0.88, "relaxed_force_constant_N_per_m": 491, "ligand's_intrinsic_charge_e": -0.45}], "angles_degrees": {"F–V–F": [106, 117]}, "centre's_charge_e": {"intrinsic": 1.8, "Bader": 2.37}, "centre's_intrinsic_spin_population": 0.94, "dipole_moment_D": 0.0, "highest_filled_level_eV": -8.68, "orbital_gap_eV": 4.17, "zero_point_energy_kJ_per_mol": 23.6, "entropy_at_298_K_J_per_mol_K": 330, "strongest_harmonic_infrared_bands_[cm⁻¹,km/mol]": [[174, 41], [217, 33], [746, 222], [822, 489]], "atoms_Å": "V 0.000 0.000 0.000; F 0.573 -1.396 -0.818; F 0.864 1.461 -0.256; F 0.146 -0.344 1.676; F -1.583 0.279 -0.602"}}, {"species": "NH3", "name": "ammonia", "formula": "H3N", "smiles": "N", "spin": "singlet"}, {"species": "VF3(NH2)", "name": "amidotrifluorovanadium", "formula": "H2F3NV", "spin": "doublet", "⟨S²⟩_in_ωB97M-V": 0.759, "starts_relaxed": {"by the learned potential": 24, "by DFT, until clearly higher": 6}, "in_PBE0-D3(BJ)": {"bonds_to_the_centre": [{"ligand": "F", "count": 3, "distances_Å": {"V–F": 1.739}, "bond_order": 0.82, "relaxed_force_constant_N_per_m": 444, "ligand's_intrinsic_charge_e": -0.49}, {"ligand": "NH2", "count": 1, "distances_Å": {"V–N": 1.796}, "bond_order": 1.23, "relaxed_force_constant_N_per_m": 419, "ligand's_intrinsic_charge_e": -0.2}], "angles_degrees": {"F–V–F": [110, 118], "F–V–N": [103, 107]}, "centre's_charge_e": {"intrinsic": 1.67, "Bader": 2.25}, "centre's_intrinsic_spin_population": 1.02, "dipole_moment_D": 2.8, "highest_filled_level_eV": -7.86, "orbital_gap_eV": 4.55, "zero_point_energy_kJ_per_mol": 83.9, "entropy_at_298_K_J_per_mol_K": 352, "strongest_harmonic_infrared_bands_[cm⁻¹,km/mol]": [[481, 150], [699, 47], [766, 237], [789, 400], [3552, 68]], "atoms_Å": "V 0.000 0.000 0.000; F 1.524 -0.062 0.834; F -1.259 0.471 1.093; F 0.168 0.876 -1.485; N -0.295 -1.718 -0.433; H -1.104 -2.065 -0.931; H 0.352 -2.456 -0.193"}}, {"species": "HF", "name": "hydrogen fluoride", "formula": "HF", "smiles": "F", "spin": "singlet"}], "run_times": ["search over shapes, conformers and spins, with the learned potential OrbMol-v2, 4 runs (2 to 7 atoms): 10 to 44 s each on 4 vCPUs (AMD EPYC).", "PBE0-D3(BJ) relaxations and vibrations, in the DFT code, 4 runs (2 to 7 atoms): 4 to 624 s each on 4 vCPUs (AMD EPYC).", "single points in four functionals, with PBE0's charges and bond orders, in the DFT code, 4 runs (2 to 7 atoms): 9 to 133 s each on 4 vCPUs (AMD EPYC).", "CCSD(T) in a triple-zeta basis, and MP2 in a quadruple-zeta one, in the DFT code, 2 runs (5 to 7 atoms): 217 to 277 s each on 8 vCPUs (AMD EPYC).", "CCSD(T) in a triple-zeta basis, and MP2 in a quadruple-zeta one, in the DFT code, 2 runs (2 to 4 atoms): 3 s each on 4 vCPUs (AMD EPYC).", "search for the saddle point, with the learned potential OrbMol-v2 (9 atoms): 100 s on 4 vCPUs (AMD EPYC).", "PBE0-D3(BJ) saddle search and vibrations, in the DFT code (9 atoms): 2,176 s on 4 vCPUs (AMD EPYC).", "ωB97M-V saddle search, relaxations and vibrations, in the DFT code (9 atoms): 365 s on 8 vCPUs (AMD EPYC)."]}